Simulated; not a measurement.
{"molecule": "FeCp2", "what": "The cross section and rate for the ionisation of bis(cyclopentadienyl)iron by electrons, with its polarisability, in the gas", "formula": "C10H10Fe", "ligands": {"Cp": "cyclopentadienyl"}, "about": "Each species is calculated as one molecule in vacuum, in its lowest form found. Molecules are chosen to fill series, and some have never been made.", "series": ["The ions of MCp2, in the gas", "The ions of FeCpX, in the gas", "The ions of FeX2, in the gas", "The ions of FeCp₂₋ₙHₙ, in the gas", "The ions of FeCp₂₋ₙClₙ, in the gas", "The ions of FeCp₂₋ₙ(OH)ₙ, in the gas"], "method": {"structure": "The lowest form found of the neutral, a singlet, from starts that the learned potential OrbMol-v2 proposed. It was relaxed in ωB97X-D3(BJ), in PySCF.", "cross_section": "The binary-encounter-Bethe (BEB) model of Kim and Rudd (Phys. Rev. A 50, 3954), a formula with no fitted constant, on the binding and kinetic energies of Hartree–Fock orbitals from PySCF 2.15.1. Those are in def2-TZVP. The level with the largest share (96%) of the orbital that ωB97X-D3(BJ)'s ion lacks is moved to ωB97M-V's vertical ionisation energy, as is any that lies above that, and the others keep Hartree–Fock's energies, which are often too deep. The rates depend strongly on those levels, so they're rougher than the peak. It's the total over all the ions that a collision gives, but leaves out excitation followed by autoionisation. Orbitals of like energies are listed together. Atoms beyond Ne have that basis uncontracted, and SBKJC core potentials, after Huo and Kim (Chem. Phys. Lett. 319, 576). Ionisation from those cores is left out.", "on_G₀W₀'s_levels": "The same sum, on ωB97X-D3(BJ)'s orbitals in that basis, with their binding energies from PySCF's G₀W₀ (density-fitted, by analytic continuation), and with no level moved. Each estimates a band of the photoelectron spectrum, without spin–orbit coupling, though beyond about 20 eV a real band often breaks up into satellites. Levels that DFT puts deeper than 40 eV only keep DFT's energies, and are marked so. A level's make-up is Löwdin's, in the free atoms' orbitals.", "dipole_and_polarisability": "ωB97M-V without its VV10 term, in PySCF, with all electrons in x2c-TZVPPall and diffuse functions. The polarisability is the electronic part alone, from the dipole in small static fields."}, "checks_against_measurements": ["On 1 measured peak cross section of a transition metal's compound, BEB on Hartree–Fock's levels is off by 0.30 Å² (2.0%), but that is too few to judge. BEB on G₀W₀'s levels is off by 9.7%.", "The rates, and the cross sections away from the peak, aren't checked.", "On 23 measured first photoelectron bands of transition metals' compounds (mostly closed shells), G₀W₀ is off by a mean of 0.25 eV (2.6%) and at most 0.7 eV, which passes the limit of 5% that was set beforehand. Their deeper levels aren't checked.", "On 16 measured polarisabilities (of hydrides, halides, three metallocenes and OsO4), ωB97M-V is off by a mean of 0.31 Å³ (3.6%), which passes the limit of 6% that was set beforehand, as do its trends. Its mean signed error is -2.2%, and its largest is 0.93 Å³. Its differences between related molecules are 11% off, and 23 of the 23 that are clearly not zero have the right sign."], "doubts": ["Some of these results are doubtful; see the notes after them."], "vertical_ionisation_energy_eV": {"ωB97M-V": 6.55, "PBE0-D3(BJ)": 6.46, "r²SCAN-D4": 6.6, "B2GP-PLYP-D3(BJ)": 6.52}, "Hartree–Fock_orbitals_[binding_eV,kinetic_eV,electrons]": [[9.3, 29.2, 4], [9.3, 44.3, 4], [11.3, 164.9, 4, "moved to the ionisation energy"], [13.5, 29.3, 2], [13.7, 168.8, 2], [14.2, 36.4, 4], [14.3, 42.1, 4], [15.1, 34.4, 8], [15.5, 32.5, 2], [19.0, 26.6, 2], [19.9, 36.7, 6], [20.3, 37.3, 4], [26.2, 41.7, 8], [32.0, 39.0, 4], [73.3, 103.8, 6], [113.7, 56.3, 2], [305.6, 435.9, 20]], "BEB_cross_section_Å²": {"8 eV": 0.276, "10 eV": 1.05, "12 eV": 2.59, "15 eV": 4.84, "20 eV": 9.77, "30 eV": 17.4, "50 eV": 24.0, "70 eV": 25.6, "100 eV": 25.2, "200 eV": 20.5, "500 eV": 12.4, "1000 eV": 7.66}, "its_peak": {"eV": 78, "Å²": 25.6}, "BEB_rate_coefficient_for_Maxwellian_electrons_m³_per_s": {"kT = 2 eV": {"value": 1.4e-15, "with_the_methods'_highest_and_lowest_ionisation_energies": [1.4e-15, 1.5e-15]}, "kT = 3 eV": {"value": 8e-15, "with_the_methods'_highest_and_lowest_ionisation_energies": [7.9e-15, 8.1e-15]}, "kT = 5 eV": {"value": 4.1e-14, "with_the_methods'_highest_and_lowest_ionisation_energies": [4e-14, 4.1e-14]}, "kT = 10 eV": {"value": 1.8e-13, "with_the_methods'_highest_and_lowest_ionisation_energies": [1.8e-13, 1.9e-13]}}, "on_G₀W₀'s_levels": {"G₀W₀_levels_[binding_eV,kinetic_eV,electrons,make-up]": [[6.7, 157.1, 4, "86% Fe 3d"], [7.6, 174.5, 2, "90% Fe 3d"], [9.0, 30.9, 4, "97% C 2p"], [9.3, 62.2, 4, "71% C 2p, 25% Fe 3d"], [12.2, 30.5, 2, "94% C 2p"], [13.0, 37.6, 8, "77% C 2p"], [13.7, 26.5, 2, "88% C 2p"], [13.7, 35.0, 4, "70% C 2p, 27% H 1s"], [13.9, 38.7, 4, "65% C 2p, 26% H 1s"], [17.3, 27.2, 2, "57% C 2p, 30% H 1s"], [17.6, 30.1, 2, "51% C 2p, 28% H 1s"], [17.9, 37.1, 8, "48% C 2p, 25% C 2s"], [22.4, 43.0, 8, "55% C 2s, 30% C 2p"], [26.9, 39.7, 4, "62% C 2s, 25% C 2p"], [61.9, 103.5, 4, "99% Fe 3p", "DFT's"], [63.2, 102.8, 2, "98% Fe 3p", "DFT's"], [97.6, 56.0, 2, "96% Fe 3s", "DFT's"], [279.7, 435.4, 20, "99% C 1s", "DFT's"]], "BEB_cross_section_Å²": {"8 eV": 0.267, "10 eV": 1.28, "12 eV": 2.86, "15 eV": 6.01, "20 eV": 11.9, "30 eV": 20.5, "50 eV": 27.6, "70 eV": 29.1, "100 eV": 28.5, "200 eV": 23.1, "500 eV": 13.9, "1000 eV": 8.56}, "its_peak": {"eV": 76, "Å²": 29.2}, "BEB_rate_coefficient_for_Maxwellian_electrons_m³_per_s": {"kT = 2 eV": 1.6e-15, "kT = 3 eV": 9.4e-15, "kT = 5 eV": 4.8e-14, "kT = 10 eV": 2.2e-13}, "agreement": "Its first level, at 6.70 eV, is 2% above ωB97M-V's vertical ionisation energy. Its peak is 14% above that on Hartree–Fock's levels, and its rate at kT = 3 eV is 18% above theirs."}, "in_ωB97M-V": {"dipole_moment_D": 0.0, "mean_polarisability_Å³": 18.0}, "atoms_in_ωB97X-D3(BJ)_Å": "Fe 0.000 0.000 0.000; C -1.226 1.058 -1.251; C -0.636 -0.040 -1.945; C 0.781 0.113 -1.889; C 1.067 1.306 -1.160; C -0.174 1.890 -0.766; H -2.292 1.215 -1.090; H -1.173 -0.869 -2.406; H 1.517 -0.578 -2.300; H 2.059 1.686 -0.918; H -0.295 2.794 -0.170; C 0.193 -1.888 0.766; C -1.059 -1.322 1.150; C -0.796 -0.126 1.882; C 0.618 0.047 1.951; C 1.230 -1.043 1.261; H 0.332 -2.790 0.169; H -2.044 -1.715 0.898; H -1.545 0.554 2.288; H 1.139 0.882 2.418; H 2.299 -1.185 1.109", "notes_on_the_results": {"doubts": ["ωB97M-V's vertical ionisation energy is 0.33 eV (5%) below the measured value that our check had for this molecule. Either may be at fault."]}, "run_times": ["ωB97X-D3(BJ) relaxations of a neutral species, with its vibrations, and its single points in four functionals and with spin–orbit coupling, and its ions at that structure, its Hartree–Fock orbitals and its dipole in small fields, in PySCF (21 atoms): 964 s on 16 vCPUs (AMD EPYC).", "ωB97X-D3(BJ) single points of a neutral and its cation, with the neutral's Hartree–Fock orbitals and G0W0 levels, in PySCF (21 atoms): 466 s on 16 vCPUs (AMD EPYC)."]}